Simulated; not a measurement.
{"title": "On ScF₃(100) at its fivefold site, one Sc atom takes 1 C₂H₅ in exchange for the surface's halide", "sort": "ligand exchange", "process": "A model of a step in thermal atomic layer etching. Materials and reagents are varied systematically, so this pair needn't be a known or workable etch.", "surface": "ScF₃(100) at its fivefold site. The reacting atom is one of the top Sc atoms, chosen for its low coordination. It starts with 5 F as neighbours, of which no F is terminal.", "notation": "Each energy is that of its equation's right side less the left, so it's negative where energy is released. What isn't in square brackets is a gas.", "series": [{"series": "On fluorides and fluorinated surfaces, a metal atom takes 1 C₂H₅ in exchange for the surface's halide", "what_changes": "the surface", "here": "ScF₃(100) at its fivefold site"}, {"series": "On ScF₃(100) at its fivefold site, one Sc atom takes 1 of an anionic ligand in exchange for the surface's halide", "what_changes": "the ligand", "here": "C₂H₅"}, {"series": "On ScF₃(100) at its fivefold site, one Sc atom takes one C₂H₅ after another", "what_changes": "their number", "here": 1}], "method": {"slab": "The slab was cut from the crystal, at r²SCAN+rVV10's lattice, as a stoichiometric and nonpolar one whose ending the learned potential PET-MAD chose. Both its sides were relaxed in r²SCAN+rVV10 before its lowest atoms were held. For this record DFT relaxed all but the 35 held atoms of the slab's 120 (Sc₃₀F₉₀), in a periodic cell of 12.72 by 12.72 Å at 90° (1.62 nm²) that is 32.5 Å high.", "dft": "Plane-wave PAW DFT in our DFT code, with a cutoff of 570 eV (around which the plane waves fade out), the Γ point alone, Gaussian smearing of 0.02 eV and a dipole correction. Each gas is one molecule in a box, at the same cutoff. Structures were converged on r²SCAN+rVV10's own forces, to 0.03 eV/Å unless a doubt says otherwise, by our optimiser, in which a learned potential only chooses the next point. Each energy is then a single point with a search for lower electronic states, magnetic ones included. The values in HSE06-D3(BJ), rev-vdW-DF2, RPBE and ωB97M-V are such single points on r²SCAN+rVV10's structures, and not those methods' own minima or saddles. RPBE has no dispersion term, so can put a state that dispersion binds, as it does a large adsorbed molecule, far too high.", "search": "Each changed surface was searched with the potential PET-MAD-S 1.6, learned from r²SCAN without spin, with D3(BJ) added, in 144 to 528 relaxations from random starts, short hot dynamics, ligands placed anew and hops of anions. Only forms in which every ligand is whole and bonded to the reacting atom, and no other metal atom has moved by over 1.6 Å, were counted. Those counts include a deeper search, from new starts and with more moves of anions, for the surface without its Sc atom and 3 F. For the surface with 1 C₂H₅ on its Sc atom and 1 F fewer, DFT also relaxed a form that was found from another start. The vacancy was also searched without the limit on moves. More starts were then made from these states' forms and their relatives' (with other ligands, or more or fewer, on this slab or a like one), and most were first relaxed and ranked with a second learned potential. Such a start led DFT to the given form of [the surface with 1 C₂H₅ on its Sc atom and 1 F fewer], [the surface without its Sc atom and 3 F] and [the surface without its Sc atom and 3 F, with its other metal atoms free to change sites]. This record's counts and times leave out that ranking, and the starts that weren't kept. Molecules' shapes and spins were searched with the learned potential OrbMol-v2. DFT relaxed the lowest one or few of each, and its own lowest is given. A lower form may exist.", "crystal": "The bulk crystal is ScF₃ in the space group Pm-3m, relaxed in r²SCAN+rVV10, with a 5×5×5 mesh of k-points."}, "known_errors": ["This sort missed our check against the temperatures at which chlorosilanes and TiCl₄ begin to etch fluoride powders, which tests only an order. Over 17 cases, the energy of an atom's whole removal from one flat face in r²SCAN+rVV10 put 28 of 38 like pairs (74%) in the measured order, where the mark was 75% and chance gives 50%. Those cases rest on seven slabs, and no other ligand or sort of surface was tested.", "A search with twice the effort and another seed led DFT to a form of one of the changed surfaces over 0.1 eV lower in 11 of 46 repeated cases (by up to 1.33 eV). Those repeats were made without any deeper search. On halides, slabs with 1.5 to 2.1 times the atoms changed 12 cases' energies by 0.076 eV on average (2.1% of their mean size), and by at most 0.22. VASP, on the same structures and where it found the same total moments, changed 26 cases' energies by 0.035 eV on average (1.3% of their mean size), and by at most 0.18. A finer k-mesh changed 24 cases' energies by 0.007 eV on average (0.2% of their mean size), and by at most 0.08.", "With two or more ligands on the atom, one search alone can miss a far lower form. ", "Molecules and crystals passed our check of the changes between like cases, against measured or tabulated enthalpies, which include the vibrations that these energies lack. r²SCAN+rVV10's mean errors, with their shares of the enthalpies' mean size, were 0.17 eV (5%) for 19 sublimations of halides, 0.10 eV (9%) for 13 gaseous dimers and adducts, 0.31 eV (33%) for 9 gas reactions that each exchange two to four F for Cl (half of it from InF₃ alone) and 0.33 eV (35%) for 4 reactions that form gaseous acetylacetonates. In the first two groups its values mostly lie above the enthalpies. On r²SCAN+rVV10's structures the four shares were 4, 8, 50 and 52% in HSE06-D3(BJ); 11, 10, 39 and 46% in rev-vdW-DF2; 43, 42, 41 and 53% in RPBE; 4, 5, 35 and 24% in ωB97M-V.", "Energies are electronic ones, extrapolated to no smearing, with no zero-point, thermal or entropy terms and no spin–orbit coupling. They hold for this slab and coverage, and the slab's size wasn't varied for this case.", "These are differences between minima. No barrier was calculated, nor any decomposition of the ligands, and each gas is the one written molecule, though some would condense or form larger ones."], "doubts": ["Some of these results are doubtful; see the notes after them."], "values": [{"quantity": "energy to take up the last ligand from its acid", "definition": "[the starting surface] + C₂H₆ → [the surface with 1 C₂H₅ on its Sc atom and 1 F fewer] + HF", "eV": {"r²SCAN+rVV10": 2.65, "HSE06-D3(BJ)": 2.84, "rev-vdW-DF2": 2.78, "RPBE": 3.55, "ωB97M-V": 2.67}, "agreement": "The 4 methods with dispersion agree on the sign, and span 0.19 eV, or 7% of r²SCAN+rVV10's value. RPBE, without dispersion, has the same sign as r²SCAN+rVV10."}, {"quantity": "energy for the atom to leave with its ligands", "definition": "[the surface with 1 C₂H₅ on its Sc atom and 1 F fewer] → [the surface without its Sc atom and 3 F] + ScF₂(C₂H₅)", "eV": {"r²SCAN+rVV10": 4.96, "HSE06-D3(BJ)": 5.18, "rev-vdW-DF2": 4.53, "RPBE": 3.6, "ωB97M-V": 4.98}, "agreement": "The 4 methods with dispersion agree on the sign, and span 0.65 eV, or 13% of r²SCAN+rVV10's value. RPBE, without dispersion, has the same sign as r²SCAN+rVV10."}, {"quantity": "energy for the atom to leave as its plain halide", "definition": "[the starting surface] → [the surface without its Sc atom and 3 F] + ScF₃", "eV": {"r²SCAN+rVV10": 5.04, "HSE06-D3(BJ)": 5.53, "rev-vdW-DF2": 4.78, "RPBE": 4.57, "ωB97M-V": 5.09}, "agreement": "The 4 methods with dispersion agree on the sign, and span 0.75 eV, or 15% of r²SCAN+rVV10's value. RPBE, without dispersion, has the same sign as r²SCAN+rVV10."}, {"quantity": "energy of the whole removal from this site", "definition": "[the starting surface] + C₂H₆ → [the surface without its Sc atom and 3 F] + ScF₂(C₂H₅) + HF", "eV": {"r²SCAN+rVV10": 7.61, "HSE06-D3(BJ)": 8.02, "rev-vdW-DF2": 7.31, "RPBE": 7.15, "ωB97M-V": 7.65}, "agreement": "The 4 methods with dispersion agree on the sign, and span 0.71 eV, or 9% of r²SCAN+rVV10's value. RPBE, without dispersion, has the same sign as r²SCAN+rVV10."}, {"quantity": "energy of the vacancy's healing", "definition": "[the surface without its Sc atom and 3 F] → [the surface without its Sc atom and 3 F, with its other metal atoms free to change sites]", "eV": {"r²SCAN+rVV10": -0.47, "HSE06-D3(BJ)": -0.46, "rev-vdW-DF2": -0.44, "ωB97M-V": -0.5}}, {"quantity": "energy of the whole removal from the bulk crystal", "definition": "[one Sc atom's share of the bulk crystal] + C₂H₆ → ScF₂(C₂H₅) + HF", "eV": {"r²SCAN+rVV10": 6.33, "HSE06-D3(BJ)": 6.19, "rev-vdW-DF2": 5.79, "RPBE": 5.06, "ωB97M-V": 6.35}, "agreement": "The 4 methods with dispersion agree on the sign, and span 0.56 eV, or 9% of r²SCAN+rVV10's value. RPBE, without dispersion, has the same sign as r²SCAN+rVV10."}, {"quantity": "energy to take up the last ligand from another reagent", "definition": "[the starting surface] + Zn(C₂H₅)₂ → [the surface with 1 C₂H₅ on its Sc atom and 1 F fewer] + ZnF(C₂H₅)", "eV": {"r²SCAN+rVV10": 1.33, "HSE06-D3(BJ)": 1.63, "rev-vdW-DF2": 1.51, "ωB97M-V": 1.4}}, {"quantity": "energy of the whole removal from this site by that reagent", "definition": "[the starting surface] + Zn(C₂H₅)₂ → [the surface without its Sc atom and 3 F] + ScF₂(C₂H₅) + ZnF(C₂H₅)", "eV": {"r²SCAN+rVV10": 6.29, "HSE06-D3(BJ)": 6.81, "rev-vdW-DF2": 6.04, "RPBE": 5.87, "ωB97M-V": 6.39}, "agreement": "The 4 methods with dispersion agree on the sign, and span 0.77 eV, or 12% of r²SCAN+rVV10's value. RPBE, without dispersion, has the same sign as r²SCAN+rVV10."}], "notes": ["The energies of leaving and removal are to the vacancy at the atom's own site. Adding the energy of healing gives them once its neighbours have moved. The healed form includes a wider rearrangement of the slab."], "states": {"about": "All of these are r²SCAN+rVV10's, unless a key names another method. An atom's number is its place in the cell, and a bonded neighbour is any atom within about 1.3 times the sum of the covalent radii. A slab's gap and edges are those of the whole thin slab at its k-points, surface states and underside included, so they aren't the material's own. Where a molecule has no bound empty level, its LUMO is a state of its box. The dipole is the whole cell's, and is positive where its positive end is on top. Numbers differ from state to state. Positions are those of the reacting atom, its ligands and their bonded neighbours, or of the atoms around a vacancy, with the vacuum along +z.", "each": [{"state": "the starting surface", "formula": "Sc₃₀F₉₀", "bonded_neighbours_Å": {"Sc23": "F70 1.92, F97 1.98, F98 1.99, F99 1.99, F92 1.99"}, "bonds_that_tie_it_to_the_surface_Å": {"Sc23": [1.92, 1.98, 1.99, 1.99, 1.99]}, "gap_eV": {"r²SCAN+rVV10": 5.96, "HSE06-D3(BJ)": 7.66}, "band_edges_from_the_vacuum_eV": {"r²SCAN+rVV10": {"highest_filled": -10.08, "lowest_empty": -4.12}, "HSE06-D3(BJ)": {"highest_filled": -11.18, "lowest_empty": -3.52}}, "dipole_e_Å": 0.01, "positions_Å": "Sc23 8.91 1.27 15.91; F70 8.82 1.41 13.99; F92 10.78 0.63 16.08; F97 9.55 3.12 16.28; F98 7.06 1.87 16.30; F99 8.31 -0.61 16.11"}, {"state": "the surface with 1 C₂H₅ on its Sc atom and 1 F fewer", "formula": "Sc₃₀C₂H₅F₈₉", "other_starts_relaxed_by_dft_lie_higher_by_eV": [0.08, 0.32, 0.67, 0.69], "bonded_neighbours_Å": {"Sc23": "F70 2.00, F92 2.01, F97 2.01, F111 2.12, F98 2.14, C120 2.42"}, "bonds_that_tie_it_to_the_surface_Å": {"Sc23": [2.0, 2.01, 2.01, 2.12, 2.14]}, "ligands'_bonds_to_metal_atoms_Å": ["C₂H₅: C120–Sc22 2.52, C120–Sc23 2.42"], "rise_from_its_starting_place_Å": -0.03, "bader_charges_e": {"Sc23": 2.21, "C120": -0.47, "sum over the ligands": -0.52}, "gap_eV": {"r²SCAN+rVV10": 3.12, "HSE06-D3(BJ)": 4.31}, "band_edges_from_the_vacuum_eV": {"r²SCAN+rVV10": {"highest_filled": -6.41, "lowest_empty": -3.29}, "HSE06-D3(BJ)": {"highest_filled": -6.94, "lowest_empty": -2.63}}, "dipole_e_Å": 0.76, "positions_Å": "Sc22 10.25 5.40 16.06; Sc23 8.69 0.81 15.87; F70 8.86 1.48 14.00; F92 10.60 0.21 15.95; F97 6.85 1.58 16.17; F98 7.99 -0.87 14.74; F111 8.20 -0.84 17.13; C120 9.45 3.03 16.44; C121 9.55 3.51 17.86; H122 8.67 3.48 15.82; H123 10.40 2.89 15.90; H124 8.58 3.50 18.37; H125 9.91 4.58 18.04; H126 10.26 2.92 18.45"}, {"state": "C₂H₆", "formula": "C₂H₆", "bonded_neighbours_Å": {"H1": "C2 1.09"}, "bader_charges_e": {"H1": -0.02, "C2": 0.06}}, {"state": "HF", "formula": "HF", "bonded_neighbours_Å": {"H1": "F2 0.92"}, "bader_charges_e": {"H1": 0.72, "F2": -0.72}}, {"state": "the surface without its Sc atom and 3 F", "formula": "Sc₂₉F₈₇", "other_starts_relaxed_by_dft_lie_higher_by_eV": [0.4, 0.5, 0.62, 0.79], "bonded_neighbours_Å": {"Sc13": "F39 1.91, F69 2.00, F68 2.00, F70 2.00, F61 2.01", "Sc25": "F100 1.99, F109 2.03, F77 2.04, F90 2.04, F99 2.08, F101 2.21", "Sc23": "F97 2.00, F108 2.01, F95 2.02, F71 2.03, F92 2.11, F96 2.16", "Sc24": "F74 1.98, F98 2.00, F94 2.00, F108 2.13, F97 2.13, F99 2.14", "Sc28": "F86 2.00, F105 2.01, F106 2.03, F89 2.04, F109 2.11, F100 2.14", "F95": "Sc23 2.02, Sc22 2.11", "F90": "Sc25 2.04, Sc29 2.09"}, "gap_eV": {"r²SCAN+rVV10": 5.6, "HSE06-D3(BJ)": 7.32}, "dipole_e_Å": 0.18, "positions_Å": "Sc13 8.92 1.25 11.89; Sc23 7.74 -3.77 15.88; Sc24 6.18 -6.68 15.83; Sc25 3.96 2.60 15.89; Sc28 1.01 4.07 15.81; F90 2.55 1.25 15.30; F95 9.05 -5.18 15.27"}, {"state": "ScF₂(C₂H₅)", "formula": "ScC₂H₅F₂", "other_starts_relaxed_by_dft_lie_higher_by_eV": [0.02], "bonded_neighbours_Å": {"Sc1": "F3 1.85, F2 1.85, H9 2.14, C4 2.16, C5 2.53"}, "bader_charges_e": {"Sc1": 2.01, "F2": -0.74, "F3": -0.74, "C4": -0.42}, "homo_lumo_gap_eV": {"r²SCAN+rVV10": 3.47, "HSE06-D3(BJ)": 4.33}, "positions_Å": "Sc1 7.62 7.61 8.76; F2 8.29 7.34 10.47; F3 6.57 6.39 7.84; C4 8.57 9.15 7.58; C5 7.35 9.99 7.95; H6 9.49 9.56 8.00; H7 8.67 9.02 6.51; H8 7.58 10.95 8.41; H9 6.68 9.53 8.74; H10 6.67 10.15 7.12"}, {"state": "ScF₃", "formula": "ScF₃", "bonded_neighbours_Å": {"Sc1": "F3 1.84, F4 1.84, F2 1.84"}, "bader_charges_e": {"Sc1": 2.16, "F4": -0.72}}, {"state": "the surface without its Sc atom and 3 F, with its other metal atoms free to change sites", "formula": "Sc₂₉F₈₇", "other_starts_relaxed_by_dft_lie_higher_by_eV": [0.77, 0.79, 0.99, 1.0, 1.0, 1.1, 1.26], "bonded_neighbours_Å": {"Sc29": "F69 1.92, F96 1.96, F97 2.02, F91 2.02, F95 2.12", "F95": "Sc22 2.11, Sc29 2.12", "F69": "Sc29 1.92, Sc13 2.10", "F97": "Sc29 2.02, Sc23 2.17", "F96": "Sc29 1.96, Sc25 2.12", "F91": "Sc29 2.02, Sc26 2.12", "Sc26": "F81 1.95, F103 2.03, F104 2.04, F98 2.08, F109 2.09, F91 2.12", "Sc21": "F63 1.96, F105 2.04, F93 2.07, F107 2.10, F108 2.10, F92 2.10"}, "gap_eV": {"r²SCAN+rVV10": 5.53, "HSE06-D3(BJ)": 7.13}, "dipole_e_Å": 1.14}, {"state": "Zn(C₂H₅)₂", "formula": "ZnC₄H₁₀", "bonded_neighbours_Å": {"Zn1": "C2 1.93, C9 1.93"}, "bader_charges_e": {"Zn1": 0.78, "C9": -0.31}}, {"state": "ZnF(C₂H₅)", "formula": "ZnC₂H₅F", "bonded_neighbours_Å": {"Zn1": "F2 1.74, C3 1.90"}, "bader_charges_e": {"Zn1": 0.99, "F2": -0.72, "C3": -0.27}}]}, "notes_on_the_results": {"doubts": ["In the surface without its Sc atom and 3 F, 3 atoms that lay over 6 Å from the site have moved by over 0.9 Å, so its energy includes a wider rearrangement, and may depend on the cell.", "Against the bulk crystal the vacancy costs 1.28 eV in r²SCAN+rVV10 but 1.83 in HSE06-D3(BJ), so its form may be peculiar to the former."]}, "run_times": ["r²SCAN+rVV10 relaxation in our DFT code, with the learned potential PET-MAD choosing the steps, 20 runs (116 to 126 atoms): 44 to 630 s each on 16 vCPUs (AMD EPYC, AMD EPYC 9755, Intel Xeon, Intel Xeon 6975P-C).", "r²SCAN+rVV10 single point in our DFT code, with a search for lower electronic states, 20 runs (116 to 126 atoms): 87 to 397 s each on 16 vCPUs (AMD EPYC, AMD EPYC 9755, Intel Xeon, Intel Xeon 6975P-C).", "search for low forms with the learned potential PET-MAD and D3(BJ), 3 runs (116 to 126 atoms): 1,313 to 2,608 s each on 16 vCPUs (AMD EPYC, Intel Xeon).", "search for low forms with the learned potential PET-MAD and D3(BJ), 3 runs (116 to 120 atoms): 1,536 to 3,007 s each on 32 vCPUs (AMD EPYC).", "rev-vdW-DF2 single point in our DFT code, with a search for lower electronic states, 4 runs (116 to 126 atoms): 55 to 154 s each on 16 vCPUs (AMD EPYC, AMD EPYC 9755).", "RPBE single point in our DFT code, with a search for lower electronic states, 4 runs (116 to 126 atoms): 38 to 106 s each on 16 vCPUs (AMD EPYC, AMD EPYC 9755).", "HSE06-D3(BJ) single point in our DFT code, with a search for lower electronic states, 4 runs (116 to 126 atoms): 18 to 24 s each on one H100.", "ωB97M-V single point in our DFT code, with a search for lower electronic states (120 atoms): 54 s on one H200.", "ωB97M-V single point in our DFT code, with a search for lower electronic states, 3 runs (116 to 126 atoms): 52 to 59 s each on one H100.", "search for a molecule's low forms with the learned potential OrbMol-v2, 6 runs (2 to 15 atoms): 11 to 43 s each on 8 vCPUs (AMD EPYC, Intel Xeon).", "r²SCAN+rVV10 relaxation of a molecule in our DFT code, with the learned potential OrbMol-v2 choosing the steps, 7 runs (2 to 15 atoms): 12 to 77 s each on 16 vCPUs (AMD EPYC, Intel Xeon).", "r²SCAN+rVV10 single point of a molecule in our DFT code, with a search for lower electronic states, 7 runs (2 to 15 atoms): 32 to 188 s each on 8 vCPUs (AMD EPYC, Intel Xeon).", "rev-vdW-DF2 single point of a molecule in our DFT code, with a search for lower electronic states, 6 runs (2 to 15 atoms): 18 to 84 s each on 8 vCPUs (AMD EPYC, Intel Xeon).", "RPBE single point of a molecule in our DFT code, with a search for lower electronic states, 6 runs (2 to 15 atoms): 9 to 23 s each on 8 vCPUs (AMD EPYC, AMD EPYC 9755).", "HSE06-D3(BJ) single point of a molecule in our DFT code, with a search for lower electronic states, 3 runs (2 to 8 atoms): 19 to 24 s each on 8 vCPUs (AMD EPYC).", "ωB97M-V single point of a molecule in our DFT code, with a search for lower electronic states, 3 runs (2 to 8 atoms): 60 to 66 s each on 8 vCPUs (AMD EPYC).", "HSE06-D3(BJ) single point of a molecule in our DFT code, with a search for lower electronic states (10 atoms): 11 s on one H100.", "ωB97M-V single point of a molecule in our DFT code, with a search for lower electronic states (10 atoms): 18 s on one H100.", "HSE06-D3(BJ) single point of a molecule in our DFT code, with a search for lower electronic states, 2 runs (9 to 15 atoms): 10 to 13 s each on one H200.", "ωB97M-V single point of a molecule in our DFT code, with a search for lower electronic states, 2 runs (9 to 15 atoms): 15 to 20 s each on one H200.", "r²SCAN+rVV10 single point of the bulk crystal in our DFT code, with a search for lower electronic states (4 atoms): 5 s on 16 vCPUs (AMD EPYC).", "rev-vdW-DF2 single point of the bulk crystal in our DFT code, with a search for lower electronic states (4 atoms): 4 s on 16 vCPUs (AMD EPYC).", "RPBE single point of the bulk crystal in our DFT code, with a search for lower electronic states (4 atoms): 5 s on 16 vCPUs (AMD EPYC).", "HSE06-D3(BJ) single point of the bulk crystal in our DFT code, with a search for lower electronic states (4 atoms): 13 s on one H200.", "ωB97M-V single point of the bulk crystal in our DFT code, with a search for lower electronic states (4 atoms): 16 s on one H200."]}